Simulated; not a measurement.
{"formula": "La2Zn6Ge3", "space_group": "P-62m", "property": "Seebeck coefficient against doping and temperature", "of": {"carriers": "electrons"}, "method": {"name": "Boltzmann equation at a constant relaxation time, on HSE06's bands with spin–orbit coupling, as our own script fitted them to its levels and r²SCAN's", "program": "The DFT code and BoltzTraP2 26.3.1", "known_error": "In our tests on five undoped semimetals at 300 K, it had the wrong sign in two, and missed the measured coefficients by 8 to 79 μV/K, while it gave another, Fe₂VAl, a false gap of about 1 eV. In later tests with the DFT code on ScAs and WSi₂, whose bands overlap by over 1 eV, it had the right signs, and missed their small coefficients by up to 7 μV/K. Our only test on a doped crystal whose bands overlap by over 0.1 eV in r²SCAN was Cu₃SbSe₄, which is really a semiconductor, and there it missed measured coefficients by up to 370 μV/K."}, "notes": ["BoltzTraP2 interpolated the bands from 647 k-points that symmetry leaves distinct, and misses further points near the edges by about 3 meV.", "Each mass is that of one parabolic band with as many electrons and the same conductivity or Seebeck coefficient. Those are of the electrons alone, and count the undoped crystal's own among them.", "The values without an axis are for grains of all orientations side by side.", "While one sign of carrier conducts, the coefficient depends on how the relaxation time changes with energy, and not on its length. The second set of values has scattering in proportion to the density of states, which in doped crystals missed measurements by more, nearly always falling short, and sometimes had the wrong sign. Among undoped semimetals it had the measured sign in CoSi, NbP, NbAs, TaAs and ScAs, but on r²SCAN's bands not in Fe₂VAl.", "Doping only moves the Fermi level in the static crystal's bands, which is crude at 10²¹ per cm³. Phonon drag and polarons are left out, and whether the crystal can be so doped or so heated isn't calculated."], "caution": "Some of these results are doubtful; see the notes after them.", "structure": {"cell": {"a": 7.673, "c": 4.136}, "sites": [["La", "2c", "1/3", "2/3", 0], ["Zn", "3f", 0.1873, 0, 0], ["Zn", "3g", 0.7111, 0, 0.5], ["Ge", "3g", 0.377, 0, 0.5]], "relaxed_in": "r²SCAN", "starting_structure": "a measured one from the Crystallography Open Database"}, "values": {"net_doping_per_cm3": [1e+18, 1e+19, 1e+20, 1e+21], "seebeck_coefficient_microvolt_per_K": {"300 K": [-35, -35, -36, -18], "600 K": [-44, -44, -48, -36], "900 K": [-35, -36, -42, -48]}, "seebeck_coefficient_with_scattering_by_density_of_states_microvolt_per_K": {"300 K": [10, 9, -2, -11], "600 K": [12, 11, 5, -12], "900 K": [10, 9, 7, -6]}, "seebeck_coefficient_by_axis_microvolt_per_K": {"a": {"300 K": [-37, -37, -36, -15], "600 K": [-46, -46, -49, -32], "900 K": [-34, -35, -41, -44]}, "c": {"300 K": [-32, -32, -36, -22], "600 K": [-41, -42, -47, -42], "900 K": [-37, -38, -45, -54]}}, "conductivity_over_relaxation_time_1e18_per_ohm_m_s": {"300 K": [48, 48, 53, 94], "600 K": [50, 51, 54, 91], "900 K": [56, 56, 58, 88]}, "conductivity_over_relaxation_time_by_axis_1e18_per_ohm_m_s": {"a": {"300 K": [42, 43, 47, 80], "600 K": [44, 44, 47, 77], "900 K": [48, 48, 50, 74]}, "c": {"300 K": [58, 59, 64, 120], "600 K": [63, 64, 68, 120], "900 K": [71, 71, 74, 120]}}, "undoped_seebeck_coefficient_microvolt_per_K": {"300 K": -35, "600 K": -44, "900 K": -35}, "undoped_seebeck_coefficient_with_scattering_by_density_of_states_microvolt_per_K": {"300 K": 11, "600 K": 12, "900 K": 10}, "undoped_seebeck_coefficient_by_axis_microvolt_per_K": {"a": {"300 K": -37, "600 K": -46, "900 K": -34}, "c": {"300 K": -32, "600 K": -41, "900 K": -37}}, "undoped_conductivity_over_relaxation_time_1e18_per_ohm_m_s": {"300 K": 48, "600 K": 50, "900 K": 56}, "undoped_conductivity_over_relaxation_time_by_axis_1e18_per_ohm_m_s": {"a": {"300 K": 42, "600 K": 44, "900 K": 48}, "c": {"300 K": 58, "600 K": 63, "900 K": 71}}, "undoped_carriers_of_each_sign_per_cm3": {"300 K": 2.7e+20, "600 K": 3e+20, "900 K": 3.6e+20}, "fermi_level_above_the_conduction_band_bottom_eV": {"300 K": [0.13, 0.13, 0.15, 0.3], "600 K": [0.12, 0.12, 0.14, 0.3], "900 K": [0.11, 0.11, 0.13, 0.28]}, "conductivity_mass_in_electron_masses": {"300 K": [0.42, 0.42, 0.42, 0.47], "600 K": [0.43, 0.43, 0.44, 0.49], "900 K": [0.46, 0.46, 0.47, 0.53]}, "seebeck_mass_in_electron_masses": {"300 K": [1.5, 1.5, 1.5, 1.1], "600 K": [1.4, 1.4, 1.3, 1.1], "900 K": [1.3, 1.3, 1.2, 1.1]}, "highest_power_factor_over_relaxation_time_1e10_W_per_m_K2_s": {"300 K": 7.3, "600 K": 16, "900 K": 21}, "doping_at_that_power_factor_per_cm3": {"300 K": 2e+20, "600 K": 4e+20, "900 K": 7e+20}, "seebeck_coefficient_at_that_power_factor_microvolt_per_K": {"300 K": -36, "600 K": -49, "900 K": -52}, "overlap_of_these_bands_eV": 0.92}, "ground_state": {"method": "r²SCAN", "program": "dft", "energy_above_hull_meV_per_atom": 0, "magnetic_order": "none"}, "notes_on_the_results": {"notes": ["The bands are r²SCAN's, corrected by a fit to HSE06's own levels at 63 k-points. Near the edges the fit misses a point that is left out of it by about 22 meV, on average.", "The bands have an overlap of 0.92 eV, against an overlap of 0.62 eV in r²SCAN with spin–orbit coupling. A narrow gap or an overlap can change much with the method, and these results with it. HSE06 was made self-consistent on a thin k-mesh, which can widen a narrow gap by about 0.05 eV. HSE06 places f bands only roughly, so these results would be unreliable if the narrow f bands of La lay near a band edge, which this calculation doesn't tell.", "Within 0.3 eV of their bottom, the conduction bands have minima at a point near k = (0.33, 0.33, 0.27) (4 valleys) and at a point near k = (0, 0, 0.08) (2 valleys, 0.19 eV higher). Here k is in the reciprocal axes of the conventional cell. Valleys with a barrier of under 15 meV between them count as one.", "If the real crystal has a gap, even HSE06 may leave it too narrow or closed, since the structure was relaxed without one, which can move the bonds that set it.", "The undoped crystal's own electrons and holes change the coefficient by 10 μV/K or more up to 10²¹ per cm³ at 300 K, up to 10²¹ at 600 K and up to 10²¹ at 900 K, and the second set's often at heavier doping and lower temperature too. Those values hang on the overlap, and on giving electrons and holes the same relaxation time.", "The undoped values hang on the overlap, and the coefficient above all on the assumption that electrons and holes have the same relaxation time. At 300, 600 and 900 K the two sets disagree even in its sign, so the bands alone don't settle it.", "The highest power factor is sought among the dopings of 10¹⁷ to 10²¹ per cm³ that give the coefficient the carriers' own sign, and leave the Fermi level within 0.5 eV of the overlap. At 300, 600 and 900 K its coefficient is under 100 μV/K in size, so the carriers' own conduction of heat would leave a poor thermoelectric."]}, "run_times": {"this_property": ["r²SCAN+SOC single point with band energies, 12 runs (11 atoms, 360 k-points): from 27 s (bands at 9 k-points) to 70 s (bands at 86 k-points) on 16 vCPUs (AMD EPYC), summing to 11 min.", "Gaussian-process model of a hybrid's correction to the bands, 5 runs: 2 to 3 s each on 4 vCPUs (Intel Xeon), summing to 13 s.", "HSE06+SOC single point with band energies, 5 runs (11 atoms, 36 k-points, light settings): from 12 min (bands at 9 k-points) to 16 min (bands at 12 k-points) on 16 vCPUs (AMD EPYC), summing to 69 min.", "BoltzTraP2, band interpolation and Boltzmann transport (11 atoms, 20 bands, 647 irreducible k-points): 23 s on 4 vCPUs (Intel Xeon).", "BoltzTraP2, band interpolation and search for valleys (11 atoms, 20 bands, 647 irreducible k-points): 16 s on 4 vCPUs (Intel Xeon).", "Together these used 21 vCPU-hours."]}}